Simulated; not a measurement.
{"formula": "Sr3Co2O5Cl2", "space_group": "Imm2", "property": "magnetic ground state among collinear orders", "method": {"name": "r²SCAN+U (U = 2.3 eV on Co)", "program": "dft", "known_error": "On oxides and halides with a U in our tests, it told rightly whether a magnet has a net moment or is an antiferromagnet in 158 of 184, missed measured ordered moments by 0.3 μB on average, and gave an order to 10 of 11 that really have none. Its competing phases and elements may have used one too. Put on one zero, their energies agreed within 0.13 meV per atom in nine of ten, but about one magnetic run in fifty ended in another state."}, "notes": ["The moments are spins alone, and a site's is that within a sphere whose radius is about 0.4 of its atom's shortest bond.", "A label such as O3 counts that element's sites, in the structure's order.", "In our tests on oxides, the gap in r²SCAN with a U missed measured ones by 0.5 eV on average, and was about as often too wide as too narrow.", "With a U, an order of the d orbitals can distort a crystal far more than it really does."], "caution": "Some of these results are doubtful; see the notes after them.", "structure": {"cell": {"a": 4.075, "b": 23.987, "c": 3.76}, "sites": [["Sr", "2a", 0, 0, 0], ["Sr", "4d", 0, 0.1552, 0.0044], ["Co", "4d", 0, 0.4218, 0.0071], ["O", "2b", 0, 0.5, 0.973], ["O", "4d", 0, 0.0847, 0.5039], ["O", "4d", 0, 0.4076, 0.4985], ["Cl", "4d", 0, 0.2961, 0.0031]], "relaxed_in": "r²SCAN+U (U = 2.3 eV on Co)", "starting_structure": "a measured one from the Crystallography Open Database"}, "values": {"magnetic_order": "antiferromagnetic", "kind_of_order_is_decided_in_this_method": true, "net_moment_μB_per_formula_unit": 0.0, "site_moments_μB": {"Co": [2.8, -2.8], "O3": [0.07, -0.07]}, "list_of_orders": [{"order": "the ground state's order (spins opposed in all of the Co–Co pairs at 3.76 Å and all at 4.07 Å)", "energy_meV_per_magnetic_atom": -297}, {"order": "spins opposed in 2/3 of the Co–Co pairs at 3.76 Å and all at 4.07 Å", "energy_meV_per_magnetic_atom": -193}, {"order": "spins opposed in 2/3 of the Co–Co pairs at 3.76 Å and none at 4.07 Å", "energy_meV_per_magnetic_atom": -120}, {"order": "spins opposed in 1/3 of the Co–Co pairs at 3.76 Å and none at 4.07 Å", "energy_meV_per_magnetic_atom": -81}, {"order": "parallel spins (2.0 μB on Co)", "energy_meV_per_magnetic_atom": 0}]}, "ground_state": {"method": "r²SCAN+U", "program": "dft", "energy_above_hull_meV_per_atom": 16}, "notes_on_the_results": {"notes": ["By their coarse meshes of k-points, the list's energies can be several meV off.", "The crystal's relaxation began in space group I4/mmm with 12 atoms in the primitive cell, and didn't keep that symmetry.", "Spins are opposed in all of the Co–Co pairs at 3.76 Å and in all at 4.07 Å. The pairs that O bridges at over 140° are Co–O–Co at 3.76 Å (159 to 172°) and 4.07 Å (171°), all opposed.", "This is the lowest state found from 18 collinear starts. The list's distances and energies, per Co, are from rougher runs with fewer k-points, on one structure close to the final one. With the two compared states relaxed and with the full k-points, this state lies 224 meV per Co below parallel spins. The list leaves out further states, from +98 up. In the list, the states at −81 and 0 are metals.", "Parallel spins stay a metal, where this order has a gap. They may have missed a filling of the orbitals that would give them one too, so the difference between the two may not be a coupling of the spins.", "The electrons with a U may settle in several states, and this is the lowest that a search found in this cell. The orbitals with a U have less symmetry than the starting structure, and the atoms were free to follow. A run that starts from free atoms' orbitals, with high parallel spins, ends instead in a metal. That lies 5 meV per atom above the lowest state that a search of the orbitals finds, with both on a starting guess that a learned potential had relaxed and DFT hadn't."]}}